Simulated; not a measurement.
{"formula": "LiZn(CO3)(OH)", "space_group": "Pmn2_1", "property": "point defect", "of": {"defect": "N on O's site", "site": ["O", "2a", 0, 0.1485, 0.1996]}, "method": {"name": "HSE06 supercell at one k-point, with the atoms held where r²SCAN left them after a search in PBEsol, and corrected for its size", "program": "VASP 6.6.1, with our DFT code for the band gap and the permittivities, and pydefect 0.10.1 for the correction"}, "notes": ["Only the nearest neighbours are listed, so longer bonds may be left out.", "The remaining notes are on the crystal's structure and ground state.", "The gap in r²SCAN is typically 20 to 30% too narrow, by our tests."], "caution": "Some of these results are doubtful; see the notes after them.", "values": {"host_band_gap_eV": 5.92, "stable_charges": [0, -1], "further_charges_may_be_stable": true, "transition_levels": [{"charges": "0/-1", "above_valence_band_eV": 2.82, "below_conduction_band_eV": 3.11}]}, "structure": {"cell": {"a": 3.305, "b": 5.292, "c": 9.531}, "sites": [["Li", "2a", 0, 0.1668, 0], ["Zn", "2a", 0, 0.4295, 0.338], ["H", "2a", 0, 0.6283, 0.029], ["C", "2a", 0, 0.9413, 0.2715], ["O", "2a", 0, 0.1485, 0.1996], ["O", "2a", 0, 0.5258, 0.9436], ["O", "2a", 0, 0.728, 0.2079], ["O", "2a", 0, 0.9549, 0.4061]], "relaxed_in": "r²SCAN", "starting_structure": "a calculated one from the Open Quantum Materials Database"}, "ground_state": {"method": "r²SCAN", "program": "our DFT code", "energy_above_hull_meV_per_atom": 0, "magnetic_order": "none"}, "notes_on_the_results": {"notes": ["Charges from +1 to −1 were calculated, in a supercell of 96 atoms whose images lie 10.6 Å apart. There, at one mean-value k-point, away from Γ, VASP relaxed ten defect structures with PBEsol, and then, with r²SCAN, the best at each charge that the defect held. A relaxation stops, often at its first step in the second functional, once it is predicted to gain under 4 meV more in the first or 8 meV in the second, and that gain is counted. One that runs out of steps may have up to 50 meV left. The size correction (after Kumagai and Oba) uses a static permittivity of 4.6 to 7.7 by axis. Of three sites it is on the one that is lowest at a charge of −1, by 0.12 and 0.29 eV in PBEsol. Its other charges were started only there, and on another site its levels may differ. Of the four sites that O has, only three were calculated.", "VASP then ran HSE06 on three of the defect's structures and on the perfect cell, with the atoms held. Those are the states that were stable in r²SCAN or might become so, and the hybrid hasn't tested any other charge. The valence-band top is the perfect cell's highest level, moved by r²SCAN's step from its k-point to the true top, and the gap of 5.9 eV is HSE06's by our DFT code.", "The study in r²SCAN has these doubts. At a charge of +1, but for the move of the valence-band top to HSE06's, holes are bound hardly more deeply than in the perfect crystal, if at all, and may lie on the host. So that charge isn't counted. Whether a charge more positive than 0 is stable isn't known, since that turns on an energy that this method can't give. The hybrid ran only on its structures, so a level beside a charge of +1 isn't settled here either.", "As the Fermi level rises through the gap, the defect's charge goes from 0 to −1. (0/−1) lies 2.82 eV above the valence-band top and 3.11 eV below the conduction-band bottom. No positive state was found to be stable in the gap.", "Counting from the valence-band top, the study from r²SCAN's energies, in the same gap, has (+1/0) at 0.34 eV; (0/−1) at 2.91 eV. Not all of that study's levels are settled.", "At a charge of −1, it has 1 C at 1.28 Å, 1 Li at 1.89 Å and 1 Zn at 1.89 Å, where O had 1 C at 1.29 Å, 1 Li at 1.90 Å and 1 Zn at 1.99 Å. At a charge of 0, with one unpaired electron and 59% of the atoms' spin on one N, it has 1 C at 1.30 Å, 1 Zn at 1.98 Å and 1 Li at 2.04 Å, where O had 1 C at 1.29 Å, 1 Li at 1.90 Å and 1 Zn at 1.99 Å.", "HSE06 often makes so wide a gap too narrow, by a few tenths of an eV or, in the widest, by over 2 eV, so levels may lie further from one edge or both than is given, and one just inside the true gap may be missed."], "on_the_method": {"known_error": "Only two deep acceptors' levels were checked, which were 0.06 and 0.13 eV deeper than measured."}}, "run_times": {"this_property": ["Our DFT code, r²SCAN single point (16 atoms, 60 k-points): 9 s on 4 vCPUs (Intel Xeon).", "Our DFT code, HSE06 single point with band energies (16 atoms, 30 k-points, bands at 3 k-points): 36 s on 16 vCPUs (AMD EPYC).", "Our DFT code, r²SCAN single point with band energies (16 atoms, 150 k-points, bands at 4 k-points): 14 s on 4 vCPUs (Intel Xeon).", "Our DFT code, r²SCAN DFPT Γ-point phonons, permittivity and Born charges with their ground state (16 atoms, 60 k-points, further k-points of its own for the field's response): 35 s on 16 vCPUs (AMD EPYC).", "pydefect, finite-size charge corrections, 12 runs: 2 to 3 s each on 4 vCPUs, summing to 27 s.", "Its runs, timed or not, include those on the perfect crystal, and the semilocal search for the defect's structures."]}}